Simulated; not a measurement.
{"formula": "NaBiNiO4", "space_group": "Imma", "property": "band gap", "method": {"name": "HSE06, without phonons or spin–orbit coupling, but for the values that name the coupling", "program": "dft", "known_error": "In our tests on 44 magnetic insulators of 3d metals, HSE06 missed the measured gap, mostly an edge of absorption, by 0.7 eV on average, and was usually too wide."}, "notes": ["Whether the gap is direct is judged in the zone of the magnetic cell, which is twice as large as the crystal's primitive cell and folds its bands.", "That is with the moments along c, and is only an estimate, since a magnet's band edges may be other states in the two methods.", "The remaining notes are on the crystal's structure and ground state.", "r²SCAN+U can choose the wrong magnetic order, or give one to a crystal that really has none."], "caution": "The crystal's structure or ground state is in some doubt; see the notes after the results.", "values": {"band_gap_eV": 1.72, "gap_type": "direct", "least_direct_gap_eV": 1.72, "band_gap_with_spin_orbit_eV": 1.75, "sizes_of_the_largest_moments_within_atomic_spheres_μB": {"Ni": 1.73}}, "structure": {"cell": {"a": 6.311, "b": 6.612, "c": 8.845}, "sites": [["Na", "4e", 0, 0.25, 0.6392], ["Bi", "4a", 0, 0, 0], ["Ni", "4c", 0.25, 0.25, 0.25], ["O", "8h", 0, 0.0394, 0.2309], ["O", "8i", 0.223, 0.25, 0.0105]], "relaxed_in": "r²SCAN+U (U = 2.4 eV on Ni)", "starting_structure": "a calculated one from the Alexandria database"}, "ground_state": {"method": "r²SCAN+U", "program": "dft", "energy_above_hull_meV_per_atom": 24, "band_gap_eV": 0.76, "band_gap_with_spin_orbit_eV": 0.78, "magnetic_order": "antiferromagnetic"}, "notes_on_the_results": {"notes": ["The gap with spin–orbit coupling is HSE06's, plus the 0.03 eV that the coupling adds to the gap in r²SCAN+U on this structure.", "The coupling changes the ground state's gap by at most a third, and on average narrows its direct gaps by under a third of the least one, so the bands are taken not to be inverted by it.", "The remaining notes are on the crystal's structure and ground state.", "The ground state's band edges weren't searched for again with spin–orbit coupling, so its gap with that may be too wide."]}, "run_times": {"this_property": ["HSE06 single point with band energies (28 atoms, 24 k-points, bands at 3 k-points, spin-polarised): 90 s on 16 vCPUs (Intel Xeon)."]}}